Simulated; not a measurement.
{"formula": "Ni8Pt6Al", "space_group": "P-1", "property": "relaxed structure and formation energy", "method": {"name": "r²SCAN", "program": "dft", "known_error": "On magnetic metals in our tests, it missed measured formation enthalpies by 0.08 eV per atom and volumes by 2% on average. Its competing phases and elements may have used any of our builds. Put on one zero, their energies agreed within 0.13 meV per atom in nine of ten, but about one magnetic run in fifty ended in another state."}, "notes": ["A learned potential took the relaxation's first steps, and DFT finished it. No distortion of lower symmetry was looked for, except any that an order of spins or orbitals brings, so the crystal may be unstable against one.", "The values with spin–orbit coupling rest on a further run, with no atom moved and the spins started along c. All the others leave it out.", "The hull is built from a list of measured and predicted phases of these elements, in the same method. Most of those were relaxed by a learned potential and then loosely by DFT, which in a few left the potential's cell as it was.", "In our tests the cohesive energies of 22 transition metals missed by 0.4 eV per atom on average, and a compound carries its elements' errors in proportion.", "The states at the Fermi level are averaged over about 0.1 eV.", "A label such as Ni1 counts that element's sites, in the structure's order.", "The formation energy is relative to ferromagnetic fcc Ni, fcc Pt and fcc Al.", "Our list of phases has no other structure of this formula, so none was compared.", "r²SCAN can give a metal moments that are too large, or that the real one lacks, and can choose the wrong order."], "values": {"formation_energy_eV_per_atom": -0.219, "energy_above_hull_meV_per_atom": 50, "cohesive_energy_eV_per_atom": 5.21, "band_gap_eV": 0.0, "states_at_fermi_level_per_eV_per_atom": 0.96, "unenhanced_sommerfeld_coefficient_mJ_per_K2_per_mol_of_atoms": 2.25, "density_g_per_cm3": 14.43, "volume_Å3_per_atom": 12.79, "magnetic_order": "ferromagnetic", "kind_of_order_is_decided_in_this_method": true, "net_moment_μB_per_formula_unit": 7.67, "formation_energy_with_spin_orbit_eV_per_atom": -0.212, "band_gap_with_spin_orbit_eV": 0.0, "states_at_fermi_level_with_spin_orbit_per_eV_per_atom": 0.99, "dimensions_of_bonding": 3, "is_polar": false, "nearest_neighbours_Å": {"Pt–Al": 2.55, "Ni–Ni": 2.56, "Ni–Pt": 2.56}, "neighbours": {"Ni1 and Ni3": "6 Pt at 2.56 to 2.67 Å and 6 Ni at 2.57 to 2.68 Å [cuboctahedron]", "Ni2": "5 Ni at 2.56 to 2.68 Å, 6 Pt at 2.56 to 2.69 Å and 1 Al at 2.69 Å [cuboctahedron]", "Ni4": "6 Pt at 2.56 to 2.65 Å, 4 Ni (1 at 2.56, 2 at 2.59 and 1 at 2.68 Å) and 2 Al at 2.59 and 2.68 Å [cuboctahedron]", "Pt1, Pt2 and Pt3": "1 Al at 2.55 to 2.68 Å, 8 Ni at 2.56 to 2.69 Å and 3 Pt at 2.66 to 2.71 Å [cuboctahedron]", "Al": "6 Pt (2 at 2.55, 2 at 2.58 and 2 at 2.68 Å) and 6 Ni (2 at 2.59, 2 at 2.68 and 2 at 2.69 Å) [cuboctahedron]"}, "lowest_mixture_of_other_formulas": [{"formula": "Ni3Pt", "space_group": "Pm-3m", "share_of_atoms": 0.4, "formation_energy_eV_per_atom": -0.09, "structure_is_from": "the Materials Project"}, {"formula": "NiPt", "space_group": "P4/mmm", "share_of_atoms": 0.333, "formation_energy_eV_per_atom": -0.132, "structure_is_from": "the Materials Project"}, {"formula": "Pt2NiAl", "space_group": "P4/mmm", "share_of_atoms": 0.267, "formation_energy_eV_per_atom": -0.711, "structure_is_from": "Alexandria"}], "energy_above_that_mixture_meV_per_atom": 50}, "structure": {"cell": {"a": 4.588, "b": 6.887, "c": 6.926, "alpha": 95.65, "beta": 108.28, "gamma": 108.82}, "sites": [["Ni", "2i", 0.0603, 0.4679, 0.3316], ["Ni", "2i", 0.2762, 0.8621, 0.3335], ["Ni", "2i", 0.3314, 0.3338, 0.6651], ["Ni", "2i", 0.3932, 0.8012, -0.0006], ["Pt", "2i", 0.1379, 0.9435, 0.6754], ["Pt", "2i", 0.1932, 0.3935, 0.993], ["Pt", "2i", 0.4796, 0.2753, 0.3406], ["Al", "1a", 0, 0, 0]], "relaxed_in": "r²SCAN", "before_relaxation": {"source": "a calculated one from the Alexandria database", "space_group": "P-1", "cell": {"a": 4.628, "b": 6.949, "c": 6.98, "alpha": 95.39, "beta": 108.34, "gamma": 108.92}, "sites": [["Ni", "2i", 0.0612, 0.4678, 0.3317], ["Ni", "2i", 0.2762, 0.8624, 0.3344], ["Ni", "2i", 0.3322, 0.3339, 0.6656], ["Ni", "2i", 0.3943, 0.8017, 0.0005], ["Pt", "2i", 0.1385, 0.9416, 0.6751], ["Pt", "2i", 0.192, 0.3921, 0.9922], ["Pt", "2i", 0.477, 0.2737, 0.3398], ["Al", "1a", 0, 0, 0]]}}, "run_times": {"relaxation_and_ground_state": ["The learned potential PET-OMat, first guess at the structure, which DFT may not use (15 atoms): 12 s on 4 vCPUs (AMD EPYC).", "r²SCAN single point, 58 runs: from 8 s (15 atoms, 60 k-points, spin-polarised) to 4.5 min (30 atoms, 96 k-points, spin-polarised, light settings) on 16 vCPUs, summing to 60 min.", "r²SCAN relaxation, 3 runs (spin-polarised): from 66 s (30 atoms, 120 k-points, 5 steps) to 2.7 min (15 atoms, 539 k-points, 4 steps) on 16 vCPUs (Intel Xeon), summing to 5.3 min.", "r²SCAN single point with band energies, 2 runs (15 atoms, 528 k-points, bands at 325 k-points, spin-polarised): 2.6 to 2.9 min each on 16 vCPUs (Intel Xeon).", "r²SCAN single point with density of states (15 atoms, 108 k-points, 864-point k-mesh for the density of states, spin-polarised): 97 s on 16 vCPUs (Intel Xeon).", "r²SCAN+SOC single point with density of states (15 atoms, 108 k-points, 864-point k-mesh for the density of states): 6.4 min on 16 vCPUs (Intel Xeon).", "Together these used 21 vCPU-hours."]}}